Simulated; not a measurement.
{"formula": "NiP3O9", "space_group": "Pccn", "property": "refractive index and optical absorption", "method": {"name": "r²SCAN+U by independent particles, moved to HSE06's gap, without excitons, local fields, phonons or spin–orbit coupling", "program": "dft", "known_error": "We have no test on magnets, and in our tests on 54 other crystals with direct gaps over 1.2 eV, it missed the refractive index measured below the gap by 3% on average."}, "notes": ["HSE06 can hold up moments and open a false gap in a compound that is really a metal, as many with one d electron or a mixed valence are.", "The onsets share the error of HSE06's gap. In our tests on 44 magnetic insulators of 3d metals, HSE06 missed the measured gap, mostly an edge of absorption, by 0.7 eV on average, and was usually too wide.", "Coordinates of k are in the reciprocal axes of the conventional cell.", "The remaining notes are on the crystal's structure and ground state.", "In our tests on oxides, the gap in r²SCAN with a U missed measured ones by 0.5 eV on average, and was about as often too wide as too narrow.", "r²SCAN+U can choose the wrong magnetic order, or give one to a crystal that really has none."], "caution": "Some of these results are doubtful; see the notes after them.", "structure": {"cell": {"a": 6.326, "b": 10.496, "c": 9.435}, "sites": [["Ni", "4a", 0, 0, 0], ["P", "4c", 0.25, 0.25, 0.075], ["P", "8e", 0.1362, 0.6329, 0.7872], ["O", "4d", 0.25, 0.75, 0.2092], ["O", "8e", 0.0916, 0.1908, 0.6846], ["O", "8e", 0.1135, 0.5243, 0.6844], ["O", "8e", 0.1507, 0.1523, 0.9809], ["O", "8e", 0.2425, 0.6004, 0.9221]], "relaxed_in": "r²SCAN+U (U = 2.4 eV on Ni)", "starting_structure": "a calculated one from the Alexandria database"}, "values": {"refractive_index_at_long_wavelengths": 1.98, "electronic_permittivity": 3.93, "refractive_index_at_589_nm": 2.58, "refractive_index_at_589_nm_by_polarisation": {"along a": 2.29, "along b": 2.75, "along c": 2.67}, "birefringence_at_long_wavelengths": 0.249, "birefringence_at_589_nm": 0.463, "abbe_number": null, "onset_of_direct_absorption_at_1_per_μm_eV": 2.26, "onset_above_band_gap_eV": 0.3, "onset_of_direct_absorption_at_10_per_μm_eV": 2.3, "direct_absorption_at_589_nm_per_μm": 0.66, "efficiency_of_an_ideal_solar_cell_0.5_μm_thick_by_direct_absorption_percent": 16.8}, "ground_state": {"method": "r²SCAN+U", "program": "dft", "energy_above_hull_meV_per_atom": 48, "magnetic_order": "antiferromagnetic"}, "notes_on_the_results": {"notes": ["Every transition is moved up by 1.41 eV, which makes the least direct gap 1.96 eV, as in HSE06. That is also its band gap.", "The transition across r²SCAN+U's least direct gap, at the zone-boundary point k = (0, 0, 0.5), is forbidden or nearly so: its Kane energy 2|p|²/m is under 0.01 eV. No transition at that point up to 3.0 eV higher has a mean Kane energy of 1 eV.", "Direct absorption that is under 1 per μm, but can still matter in a thick piece, begins at the least direct gap of 1.96 eV.", "Some polarisation reaches 1 per μm at 2.08 eV, and at 2.27 eV all of them do, a spread of 0.19 eV. By axis, it is first reached at 2.27 eV along a, 2.26 eV along b and 2.08 eV along c. In between, the strongest absorption falls back to 0.95 per μm, at 2.22 eV.", "Up to 9 eV, the mean ε₂, smoothed by 0.1 eV, has peaks of 7.2 at 2.5 eV and 1.2 at 5.7 eV.", "Light of 589 nm lies above the direct gap, so the index there is the real part of a complex one, which we haven't tested and which can change fast with the wavelength. The mean index rises by 0.1419 from 656 to 486 nm, for an Abbe number of 11.2, which doesn't count, since the crystal absorbs at or near those wavelengths.", "Sunlight (AM1.5G) offers 15.5 mA/cm² above the band gap of 1.96 eV, of which a film 500 nm thick on a mirror, with no reflection at its front, absorbs 11.1. With only the radiative loss of a perfect absorber with that gap, a film's efficiency would be 16.8%. That is as uncertain as the absorption near the edge.", "The shift exceeds the gap that it corrects, so the strength of the absorption near the edge is uncertain. Where that absorption is strong, the index is uncertain too, even at long wavelengths. In a magnet one shift for all transitions is crude, and those within an ion's own shell, which colour many such crystals, are missing."]}, "run_times": {"this_property": ["HSE06 single point with band energies (52 atoms, 18 k-points, bands at 8 k-points, spin-polarised): 4.6 min on 32 vCPUs (Intel Xeon).", "r²SCAN+U single point with independent-particle optics (52 atoms, 60 k-points, 30-point k-mesh for the optics, 335 bands, k·p interpolation between the k-points, spin-polarised): 1.9 min on 16 vCPUs (AMD EPYC).", "r²SCAN+U single point with independent-particle optics (52 atoms, 60 k-points, 1 k-point for the optics, 85 empty bands, spin-polarised): 2.5 min on 16 vCPUs (AMD EPYC).", "Together these used 3.6 vCPU-hours."]}}